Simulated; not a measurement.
{"formula": "Rb2Ni3Te4", "space_group": "Fmmm", "property": "effective masses", "method": {"name": "r²SCAN+rVV10 without spin–orbit coupling or phonons, as the bare bands' conductivity masses, averaged over each edge's carriers at 300 K", "program": "The DFT code and BoltzTraP2 26.3.1", "known_error": "We have no test on the edges of a gap that may lie between d levels, whose masses depend strongly on the functional."}, "notes": ["A carrier's mass is the harmonic mean over directions.", "The distance to the next band is the least at one k-point, among the states within 0.1 eV of the edge.", "Spin–orbit coupling on its heavy atoms can change the masses markedly.", "Coordinates of k are in the reciprocal axes of the conventional cell.", "The remaining notes are on the crystal's structure and ground state.", "Without spin–orbit coupling, a narrow gap in r²SCAN+rVV10 of a compound of Sb, Te, Hg or Tl can be too wide as well as too narrow."], "caution": "Some of these results are doubtful; see the notes after them.", "values": {"electron_mass_mₑ": 0.72, "electron_masses_by_direction_mₑ": {"along a": 0.52, "along c": 0.76, "along b": 1.1}, "electron_density_of_states_mass_mₑ": 1.2, "effective_density_of_conduction_states_at_300_K_per_cm3": 3.2e+19, "conduction_bottom_at": "near k = (0.45, 0, 1)", "distance_to_the_next_conduction_band_eV": 0.64, "hole_mass_mₑ": 0.8, "hole_masses_by_direction_mₑ": {"along b": 0.55, "along a": 0.57, "along c": 7.4}, "hole_density_of_states_mass_mₑ": 1.8, "effective_density_of_valence_states_at_300_K_per_cm3": 6e+19, "valence_top_at": "near k = (0.65, 0, 0)", "distance_to_the_next_valence_band_eV": 0.52}, "structure": {"cell": {"a": 6.482, "b": 11.326, "c": 13.947}, "sites": [["Rb", "8i", 0, 0, 0.3575], ["Ni", "4a", 0, 0, 0], ["Ni", "8e", 0.25, 0.25, 0], ["Te", "16m", 0, 0.1655, 0.1178]], "relaxed_in": "r²SCAN+rVV10", "starting_structure": "a calculated one from the Alexandria database"}, "ground_state": {"method": "r²SCAN+rVV10", "program": "dft", "energy_above_hull_meV_per_atom": 33, "magnetic_order": "none"}, "notes_on_the_results": {"notes": ["The gap of these bands, 0.34 eV, is well under HSE06's with spin–orbit coupling, 1.12, but HSE06 can overstate the gaps of such compounds, so either may be the nearer."]}, "run_times": {"this_property": ["r²SCAN+rVV10 single point with band energies, 5 runs (9 atoms, 5×5×5 k-mesh): from 12 s (bands at 51 k-points) to 41 s (bands at 320 k-points) on 16 vCPUs (Intel Xeon), summing to 1.8 min.", "r²SCAN+rVV10 single point with band energies, 2 runs (9 atoms, 5×5×5 k-mesh): 21 s (bands at 1 k-point) and 25 s (bands at 16 k-points) on 4 vCPUs (Intel Xeon).", "BoltzTraP2, band interpolation and Boltzmann transport (9 atoms, 4 bands, 550 irreducible k-points): 18 s on 4 vCPUs (AMD EPYC).", "Together these used 33 vCPU-minutes."]}}